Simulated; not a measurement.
{"property": "binding of a point defect to a dislocation", "host": "BP", "host_structure": "zinc-blende", "dislocation": "30° Shockley partial", "burgers_vector": "1/6⟨112⟩, 1.85 Å long", "line": "⟨110⟩", "glide_plane": "{111}", "core": "B core", "form": "glide set, with its core atoms paired along the line", "defect": "In in place of B", "series": ["Substitutes for B, and its vacancy, at the 30° Shockley partial (B core) in BP, by defect", "In in place of B at the dislocations of BP, by dislocation"], "definition": "The defect's energy in the perfect crystal less that at its best place found at the core, each over the same cell without it, so that a positive value means attraction. The defect is defined by the atoms added and removed, and may take any shape. The main value has the Fermi level at the middle of each method's own gap, and on each side the charge that HSE06 makes stable there, among those found. The cores' own bands keep their filling.", "cell": "A periodic cell of 576 atoms, 12.8 Å long along the line, has two straight dislocations of opposite sign, joined by a ribbon of intrinsic stacking fault. Each lies 15 Å from the nearest other, and the cell was strained to cancel its mean stress, except along the line. The two cores are chemically unlike, and can carry opposite charges, which shifts each one's electrostatic potential. One dislocation takes the defect.", "method": "Plane-wave PAW DFT in our DFT code, at 0 K, with no vibrations or spin–orbit coupling. Every run has a cutoff of 330 eV (the middle of its fade, and below the program's default for many elements) and Gaussian smearing of 0.01 eV. r²SCAN relaxed the structures, at its own lattice. The values in HSE06 and a dielectric-dependent r²SCAN hybrid (11.4% exact exchange, which is 1/ε∞ in r²SCAN) are single points on those. Each supercell's energy follows our DFT code's search for lower electronic states, magnetic ones included. The reference is a perfect supercell of 576 atoms with the same length along the line. Forces are under 0.02 eV/Å, at the k-point (¼, ¼, ¼). Charged cells have Kumagai and Oba's correction, with r²SCAN's static permittivity (a mean of 8.8), and the two cells are aligned by the potential at the atoms farthest from the cores. A charge counts only where our own test finds its carriers bound to the defect, and not spread through the cell or along a core. A carrier that only a hybrid's own relaxation would trap is missed.", "search": "At the core the learned potential PET-MAD made 62 relaxations, from unlike sites and from random leaps. At each charge of the main search another learned potential relaxed 41 starts. DFT relaxed 16 structures: the lowest of those and some sites picked for their strain or bonding, and at other charges its own lowest and some with a bond opened. The perfect crystal was searched likewise, with 3 in DFT.", "known_errors": "This kind of calculation missed its small check against measurements. In Si, r²SCAN binds neutral O 44% and neutral B 90% more strongly than measured, and neutral Au 53% more weakly, though measurements average over sites. A weaker check of sites, mostly against images of nitride alloys, passed with 9 of 10: in eight cases in GaN, AlN and diamond (four from one experiment) r²SCAN puts the solute on the observed side of the core, as its size alone would, and in GaN it picks the dislocation that gathers more Al, but not the one that gathers more Mg. Binding energies in other hosts, and the charge levels, are unchecked. In 15 repeats, a cell with 1.8 times the atoms changed r²SCAN's binding by 0.025 eV (3%) on average, and by up to 0.08 eV (20%) for a charged dopant in GaAs. In 5, a longer line changed it by 0.016 eV (1%) on average. In 29 random cases, two searches from different seeds, one twice as wide and neither with exchanges of atoms, gave main values within 0.05 eV in 25. For a vacancy and an interstitial in SiC they differed by 0.6 and 0.7 eV (19 and 66%). In 6 cases the energy at some charge differed by over 0.1 eV, so the other charges and the levels are less sure. On 67 bindings in 14 semiconductors, r²SCAN in VASP differed by 0.024 eV (2%) on average, and at most by 0.18 eV (43%), for Cu in InP. That leaves out five in which VASP ended in another spin state, and those in which it gave no value. In 58 tests of r²SCAN, PBEsol and RPBE on small cells, these settings gave forces within 0.5% of those at 600 eV with the default cores.", "charge": {"at_the_core": 0, "in_the_perfect_crystal": 0}, "binding_energy_eV": {"r²SCAN": 1.27, "HSE06": 1.27, "dielectric-dependent r²SCAN hybrid": 1.28}, "agreement": "All find attraction. They span 0.01 eV, or 1% of their mean size.", "by_charge": {"+2": {"r²SCAN at the core": "4 P + 1 B at 2.35–2.55 Å, 0.0 μB", "r²SCAN in the perfect crystal": "leaves holes in a band"}, "+1": {"r²SCAN at the core": "4 P at 2.35–2.38 Å, 1.0 μB", "r²SCAN in the perfect crystal": "not calculated"}, "0": {"r²SCAN at the core": "4 P at 2.34–2.36 Å, 0.0 μB", "r²SCAN in the perfect crystal": "4 P at 2.32 Å, 0.0 μB", "binding_eV": {"r²SCAN": 1.27, "HSE06": 1.27}}, "−2": {"r²SCAN at the core": "changes the other dislocation's bonds, probably by passing carriers to it", "r²SCAN in the perfect crystal": "leaves electrons in a band"}}, "charge_levels": {"about": "Transitions between the charges that count, in eV above the perfect crystal's valence edge, so with no shallow, hydrogen-like ones. HSE06 has only the charges that r²SCAN makes stable in or near its gap, at the core or in the crystal. The core's are given only within the window in which the clean core stays neutral, as judged by the clean array's bands and by opening a bond to trap two carriers.", "r²SCAN": {"crystal's_gap": 1.42, "in_the_perfect_crystal": "none found", "window": [0.15, 1.15], "at_the_core": "none found", "binding_eV_with_the_Fermi_level_at_the_window's_ends": [1.27, 1.27]}, "HSE06": {"crystal's_gap": 1.96, "in_the_perfect_crystal": "none found", "window": [0.16, 1.69], "at_the_core": {"+2/0": 0.27}, "binding_eV_with_the_Fermi_level_at_the_window's_ends": [1.48, 1.27]}}, "by_place": {"about": "r²SCAN's binding at each unlike place that it relaxed, with the charge 0 there and in the perfect crystal.", "columns": ["x from the core's middle (Å)", "y", "the clean site's volume (% over the crystal's)", "nearest atoms", "binding (eV)"], "rows": [[1.4, -2.2, 6.6, "4 P at 2.34–2.36 Å", 1.27], [1.5, -2.2, 5.3, "4 P at 2.34–2.36 Å", 1.16], [-1.3, -2.1, 3.4, "4 P at 2.33–2.36 Å", 0.97], [0.2, 0.5, -3.9, "2 B + 3 P at 2.26–2.80 Å", 0.96], [2.6, 0.4, 3.5, "4 P at 2.33–2.38 Å", 0.92], [-8.2, 8.3, 0.0, "4 P at 2.32 Å", -0.01, "between the dislocations"], [-0.8, 3.2, -6.2, "4 P at 2.29–2.33 Å", -0.83]]}, "structures_in_r²SCAN": {"about": "Of the main states. Atoms are given in Å from the guest, with z along the line, and at the core y normal to {111}. The crystal's nearest neighbours are 1.96 Å apart. A Löwdin charge depends on its basis, and suits only a comparison of the two places.", "clean_core": {"period_ang": 6.42, "in_6.42_ang_of_line": {"rings_of_3_4_5_or_7_atoms": {"5": 3}, "atoms_without_their_four_usual_neighbours": {"B bonded to 1 B and 3 P": 2}}, "shortest_and_longest_bonds_ang": {"B–P": [1.9, 2.07], "B–B": [1.89, 1.89]}, "least_and_greatest_bond_angle_deg": [88, 128]}, "at_the_core": {"ang_from_the_core's_middle": 2.6, "side": "away from the extra half-plane (stretched)", "clean_site's_Voronoi_volume_percent_over_the_crystal's": 6.6, "clean_site's_neighbours": {"P": 4}, "electron's_potential_energy_at_the_clean_site_over_the_far_atoms'_eV": -0.1, "nearest_atoms": "4 P at 2.34–2.36 Å", "ang_off_its_site": 0.09, "host_atoms_that_moved_over_0.3_bonds": 0, "Lowdin_charge_e": 0.24, "moment_added_to_the_cell_muB": 0.0, "atoms": ["In 0.00 0.00 0.00", "P 0.30 2.27 0.48", "P 1.18 -0.84 -1.85", "P -2.20 -0.74 -0.42", "P 1.22 -0.81 1.86", "B -2.92 0.00 1.20", "B 1.22 2.66 -1.24", "B 0.14 -0.02 3.27", "B 0.13 -0.04 -3.28", "B -1.90 -2.69 -0.30", "B 1.03 -2.74 1.57", "B 2.99 -0.08 -1.56", "B 1.02 -2.76 -1.72", "B -1.39 2.86 1.31", "P -1.81 -0.64 2.87", "B 3.02 -0.07 1.74", "P 0.36 1.93 -2.92"]}, "in_the_perfect_crystal": {"nearest_atoms": "4 P at 2.32 Å", "ang_off_its_site": 0.01, "host_atoms_that_moved_over_0.3_bonds": 0, "Lowdin_charge_e": 0.24, "moment_added_to_the_cell_muB": 0.0, "relaxation_volume_from_the_cell's_pressure_ang3": 22.2, "atoms": ["In 0.00 0.00 0.00", "P 1.10 -0.78 -1.88", "P 1.10 -0.78 1.88", "P 0.01 2.32 0.00", "P -2.19 -0.78 0.00", "B 0.01 -0.01 -3.28", "B 0.01 -0.01 3.28", "B -2.86 -0.01 -1.64", "B -0.95 2.70 -1.64", "B -2.86 -0.01 1.64", "B -0.95 2.70 1.64", "B 1.91 2.70 0.00", "B -1.91 -2.70 0.00", "B 2.86 -0.01 -1.65", "B 2.86 -0.01 1.65", "B 0.96 -2.70 1.65", "B 0.96 -2.70 -1.65"]}}, "run_times": ["r²SCAN relaxation of the host alone in the dipole's cell, with a search for lower electronic states, in our DFT code (576 atoms): 23 s on one H100.", "a search of a defect's sites and shapes, with the learned potential PET-MAD, 2 runs (576 atoms): 278 to 374 s each on 16 vCPUs (AMD EPYC).", "r²SCAN relaxation of the defect in the dipole's cell, with a search for lower electronic states, in our DFT code, 16 runs (576 atoms): 19 to 36 s each on one H100.", "relaxations with a learned potential, and not DFT, 7 runs (576 atoms): 4 to 10 s each on one shared H100.", "r²SCAN relaxation of the host after the guest has left, in the dipole's cell, with a search for lower electronic states, in our DFT code (576 atoms): 24 s on one H100.", "HSE06 single point of the defect in the dipole's cell, with a search for lower electronic states, in our DFT code, 3 runs (576 atoms): 34 to 42 s each on one H100.", "HSE06 single point of the host alone in the dipole's cell, with a search for lower electronic states, in our DFT code (576 atoms): 33 s on one H100.", "r²SCAN relaxation of carriers that the clean core traps, in the dipole's cell, with a search for lower electronic states, in our DFT code, 2 runs (576 atoms): 23 to 29 s each on one H100.", "dielectric-dependent r²SCAN hybrid single point of the defect in the dipole's cell, with a search for lower electronic states, in our DFT code (576 atoms): 41 s on one H100.", "dielectric-dependent r²SCAN hybrid single point of the host alone in the dipole's cell, with a search for lower electronic states, in our DFT code (576 atoms): 44 s on one H100.", "r²SCAN relaxation of the host alone in the perfect supercell, with a search for lower electronic states, in our DFT code (576 atoms): 20 s on one H100.", "r²SCAN relaxation of the defect in the perfect supercell, with a search for lower electronic states, in our DFT code, 3 runs (576 atoms): 20 to 23 s each on one H100.", "HSE06 single point of the defect in the perfect supercell, with a search for lower electronic states, in our DFT code (576 atoms): 33 s on one H100.", "HSE06 single point of the host alone in the perfect supercell, with a search for lower electronic states, in our DFT code (576 atoms): 32 s on one H100.", "dielectric-dependent r²SCAN hybrid single point of the defect in the perfect supercell, with a search for lower electronic states, in our DFT code (576 atoms): 42 s on one H100.", "dielectric-dependent r²SCAN hybrid single point of the host alone in the perfect supercell, with a search for lower electronic states, in our DFT code (576 atoms): 41 s on one H100."]}